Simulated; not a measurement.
{"formula": "Sr3Sc2HfAs6", "space_group": "C2/m", "property": "relaxed structure and formation energy", "method": {"name": "r²SCAN+rVV10", "program": "dft"}, "notes": ["A learned potential took the relaxation's first steps, and DFT finished it. No distortion of lower symmetry was looked for, except any that an order of spins or orbitals brings, so the crystal may be unstable against one.", "The values with spin–orbit coupling rest on a further run, with no atom moved. All the others leave it out.", "The hull is built from a list of measured and predicted phases of these elements, in the same method. Most of those were relaxed by a learned potential and then loosely by DFT, which in a few left the potential's cell as it was.", "In our tests the cohesive energies of 22 transition metals missed by 0.4 eV per atom on average, and a compound carries its elements' errors in proportion.", "The states at the Fermi level are averaged over about 0.1 eV.", "A label such as Sr1 counts that element's sites, in the structure's order.", "Our list of phases has no other structure of this formula, so none was compared."], "structure": {"cell": {"a": 7.01, "b": 12.158, "c": 7.375, "beta": 108.54}, "sites": [["Sr", "2a", 0, 0, 0], ["Sr", "4g", 0, 0.332, 0], ["Sc", "4h", 0, 0.1664, 0.5], ["Hf", "2d", 0, 0.5, 0.5], ["As", "4i", 0.241, 0, 0.7097], ["As", "8j", 0.2341, 0.3355, 0.7091]], "relaxed_in": "r²SCAN+rVV10", "before_relaxation": {"source": "a calculated one from the Alexandria database", "space_group": "C2/m", "cell": {"a": 7.074, "b": 12.231, "c": 7.415, "beta": 108.44}, "sites": [["Sr", "2a", 0, 0, 0], ["Sr", "4g", 0, 0.3321, 0], ["Sc", "4h", 0, 0.1664, 0.5], ["Hf", "2d", 0, 0.5, 0.5], ["As", "4i", 0.2404, 0, 0.7086], ["As", "8j", 0.2339, 0.3353, 0.708]]}}, "values": {"formation_energy_eV_per_atom": -1.332, "energy_above_hull_meV_per_atom": 84, "cohesive_energy_eV_per_atom": 4.61, "band_gap_eV": 0.0, "states_at_fermi_level_per_eV_per_atom": 0.4, "unenhanced_sommerfeld_coefficient_mJ_per_K2_per_mol_of_atoms": 0.95, "density_g_per_cm3": 5.47, "volume_Å3_per_atom": 24.83, "magnetic_order": "none", "formation_energy_with_spin_orbit_eV_per_atom": -1.334, "band_gap_with_spin_orbit_eV": 0.0, "states_at_fermi_level_with_spin_orbit_per_eV_per_atom": 0.41, "dimensions_of_bonding": 3, "is_polar": false, "nearest_neighbours_Å": {"Hf–As": 2.73, "Sc–As": 2.77, "Sr–As": 3.09}, "neighbours": {"Sr1": "6 As (4 at 3.09 and 2 at 3.12 Å) [SrAs₆ octahedron, angles 81 to 99°]", "Sr2": "6 As (2 at 3.09, 2 at 3.10 and 2 at 3.11 Å) [SrAs₆ octahedron, angles 80 to 99°]", "Sc": "6 As at 2.77 Å [ScAs₆ octahedron, angles 84 to 95°]", "Hf": "6 As at 2.73 Å [HfAs₆ octahedron, angles 86 to 94°]", "As1": "1 Hf at 2.73 Å, 2 Sc at 2.77 Å and 3 Sr (2 at 3.10 and 1 at 3.12 Å)", "As2": "1 Hf at 2.73 Å, 2 Sc at 2.77 Å and 3 Sr (2 at 3.09 and 1 at 3.11 Å)"}, "lowest_mixture_of_other_formulas": [{"formula": "ScAs", "space_group": "Fm-3m", "share_of_atoms": 0.333, "formation_energy_eV_per_atom": -1.612, "structure_is_from": "the Materials Project"}, {"formula": "SrAs", "space_group": "P-62m", "share_of_atoms": 0.333, "formation_energy_eV_per_atom": -1.297, "structure_is_from": "the Materials Project"}, {"formula": "SrHfAs2", "space_group": "R-3m", "share_of_atoms": 0.333, "formation_energy_eV_per_atom": -1.34, "structure_is_from": "Alexandria"}], "energy_above_that_mixture_meV_per_atom": 84}, "notes_on_the_results": {"notes": ["Through its 6 As, each Sr shares edges with 6 Sr, 4 Sc and 2 Hf, and corners with 4 Sc and 2 Hf. Through its 6 As, Sc shares edges with 6 Sr, 3 Sc and 3 Hf, and corners with 6 Sr. Through its 6 As, Hf shares edges with 6 Sr and 6 Sc, and corners with 6 Sr.", "The formation energy is relative to fcc Sr (ferromagnetic in r²SCAN+rVV10, unlike the real metal; the moments lower that metal by about 8 meV per Sr atom), hcp Sc (ferromagnetic in r²SCAN+rVV10, unlike the real metal; the moments lower that metal by about 40 meV per Sc atom), hcp Hf and grey As.", "No moments survive from a start with parallel spins."], "on_the_method": {"known_error": "On compounds with a large volume per atom in our tests, it missed measured formation enthalpies by 0.06 eV per atom and volumes by 1.7% on average. Its competing phases and elements may have used any of our builds. Put on one zero, their energies agreed within 0.13 meV per atom in nine of ten, but about one magnetic run in fifty ended in another state."}}, "run_times": {"relaxation_and_ground_state": ["The learned potential PET-MAD, first guess at the structure, which DFT may not use (12 atoms): 12 s on 4 vCPUs (AMD EPYC).", "r²SCAN+rVV10 single point (12 atoms, 32 k-points, spin-polarised): 28 s on 4 vCPUs (Intel Xeon).", "r²SCAN+rVV10 single point, 3 runs (12 atoms): from 11 s (5×5×5 k-mesh, spin-polarised, light settings) to 17 s (288 k-points) on 16 vCPUs (Intel Xeon), summing to 40 s.", "r²SCAN+rVV10 relaxation (12 atoms, 135 k-points, 4 steps): 10 s on 16 vCPUs (AMD EPYC).", "r²SCAN+rVV10 single point with band energies (12 atoms, 180 k-points, bands at 227 k-points): 42 s on 16 vCPUs (Intel Xeon).", "r²SCAN+rVV10 single point with density of states (12 atoms, 4×4×4 k-mesh, 8×8×8 k-mesh for the density of states): 13 s on 16 vCPUs (AMD EPYC).", "r²SCAN+rVV10+SOC single point with density of states (12 atoms, 4×4×4 k-mesh, 8×8×8 k-mesh for the density of states): 41 s on 16 vCPUs (AMD EPYC).", "Together these used 42 vCPU-minutes."]}}